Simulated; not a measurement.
{"material": "amorphous Hf₅₈Y₃₃Si₉ oxynitride with 22% N", "nominal_atomic_percent": {"Hf": 21.86, "N": 13.71, "O": 48.6, "Si": 3.39, "Y": 12.44}, "how_its_cells_were_made": "The learned potential PET-MAD-S 1.6 cooled 6 melts of about 100 atoms (starting temperature 4300 to 4500 K) at 95 to 99 K/ps, with its pressure corrected to DFT's, to 45% of their starting temperature, and then to 300 K in a few ps. VASP, in r²SCAN+rVV10 without spin, then relaxed each glass's atoms and volume at 0 K. Springs kept the hot anions from pairing. So fast a quench leaves more disorder than a real glass has, and the composition may really crystallise or unmix.", "cell": "Number 2 of 6. One cell's values scatter about the glass's.", "atoms_in_the_cell": {"Hf": 21, "N": 13, "O": 48, "Si": 3, "Y": 13}, "structure": {"method": "A learned potential's quench, last relaxed in r²SCAN+rVV10 by our DFT code.", "cubic_cell_side_angstrom": 10.951, "positions_angstrom": {"Hf": [[0.17, 4.25, 8.31], [1.79, 4.82, 0.73], [0.02, 1.09, 8.91], [4.86, 5.01, 0.17], [3.71, 3.24, 5.41], [7.57, 10.27, 2.78], [8.53, 6.6, 7.58], [2.28, 2.27, 2.97], [0.24, 9.16, 7.53], [9.12, 9.55, 10.28], [7.13, 5.17, 4.22], [2.16, 0.45, 5.65], [10.29, 6.48, 10.52], [4.14, 5.82, 3.35], [9.41, 7.24, 4.62], [7.51, 6.91, 1.41], [0.87, 4.62, 4.76], [3.39, 3.01, 8.77], [0.97, 10.55, 1.55], [5.97, 7.83, 9.02], [10.33, 10.57, 4.19]], "N": [[1.26, 5.32, 9.7], [9.58, 0.62, 2.61], [3.75, 7.76, 3.47], [3.34, 6.01, 1.32], [10.61, 0.3, 10.91], [0.31, 6.09, 1.29], [7.45, 9.21, 9.32], [3.45, 3.29, 0.03], [8.33, 5.76, 5.81], [9.54, 5.32, 8.9], [7.95, 10.9, 0.69], [1.06, 3.77, 2.51], [8.43, 6.31, 3.14]], "O": [[2.87, 5.07, 4.72], [6.45, 9.69, 5.07], [2.26, 9.16, 1.09], [1.66, 2.67, 5.03], [6.32, 3.7, 0.36], [7.56, 3.61, 7.59], [7.74, 3.44, 3.45], [3.45, 4.32, 7.12], [4.02, 3.4, 3.1], [5.69, 3.45, 5.43], [5.59, 10.49, 7.8], [9.99, 2.5, 7.89], [5.84, 6.89, 0.05], [4.29, 5.13, 9.23], [1.95, 8.36, 8.01], [7.12, 1.28, 6.65], [0.74, 9.84, 5.62], [4.66, 9.14, 10.06], [10.07, 3.81, 4.53], [6.54, 8.69, 2.01], [6.93, 5.97, 8.8], [9.03, 7.97, 0.57], [0.16, 9.17, 2.72], [9.41, 0.56, 5.65], [9.65, 8.1, 6.63], [9.75, 10.46, 8.34], [6.47, 0.8, 3.42], [2.4, 1.11, 1.23], [8.63, 5.41, 0.51], [9.21, 2.62, 0.63], [0.29, 6.55, 4.27], [3.58, 10.05, 5.98], [1.3, 0.47, 3.55], [10.47, 8.17, 9.34], [8.85, 9.15, 4.07], [5.95, 5.49, 2.39], [5.46, 6.06, 5.06], [6.94, 7.89, 7.1], [5.01, 1.07, 0.93], [0.86, 5.2, 6.75], [5.35, 2.76, 8.3], [4.47, 7.4, 7.62], [1.38, 2.6, 8.98], [3.34, 1.72, 6.91], [3.64, 1.29, 4.4], [1.36, 0.05, 7.82], [7.45, 1.61, 9.29], [3.62, 0.97, 9.7]], "Si": [[6.81, 2.21, 7.94], [9.29, 1.0, 0.98], [3.64, 1.62, 0.26]], "Y": [[9.71, 4.24, 2.28], [8.8, 2.61, 5.77], [5.39, 0.53, 5.49], [4.96, 8.2, 5.5], [8.05, 3.86, 9.97], [2.6, 6.28, 8.07], [5.67, 4.99, 7.25], [6.0, 2.61, 2.32], [7.76, 9.96, 7.04], [4.36, 8.32, 1.25], [1.49, 7.52, 2.59], [6.15, 0.01, 10.15], [3.51, 10.05, 8.32]]}}, "density": {"method": "The volume that VASP's r²SCAN+rVV10 gave after the learned potential's quench.", "known_error": "It was 4% from the measured density (root mean square) in 45 oxide glasses and dense films.", "g_per_cm3": 7.51}, "thermal_conductivity": {"method": "Calculated by the harmonic theory of Allen and Feldman, in r²SCAN+rVV10 without spin, by our plane-wave PAW DFT code. That relaxed the cell's atoms again at its volume, to 0.003 eV/Å, and found its force constants by perturbation theory, at 500 eV and Γ. They were interpolated to 4×4×4 wavevectors, with the long-ranged forces of the Born charges. A mode's diffusivity sums its couplings to the others by the heat flux, and we gave that sum's delta function a Gaussian's standard deviation of 1.1 meV, which is four spacings of the lower half of the modes. The modes have Bose–Einstein statistics, and the structure is frozen at every temperature. Anharmonicity, the long free paths of sound waves, any electrons' heat and a film's interfaces are left out.", "known_error": "It usually reads low, and it failed its check on films. For about 55 bulk oxide glasses at room temperature, it gave a median 0.8 of the measured value, and 0.65 to 1.1 for eight in ten. About a quarter of those were measured as diffusivities, which we multiplied by our own heat capacities. For 19 oxide and nitride films the median was 0.8 too, but that range was 0.5 to 1.6, and it predicted the changes between one laboratory's films no better than assuming none. In–Zn and In–Ga–Zn oxides read 0.45 to 0.75, and no oxide of Hf or Zr could be checked. Other temperatures are nearly unchecked, and the cold values can be much lower still, as Si₃N₄'s was at 100 K.", "at_300_k_w_per_m_k": 0.804, "along_x_y_and_z_at_300_k_w_per_m_k": [0.851, 0.81, 0.751], "by_temperature_w_per_m_k": {"100 K": 0.426, "150 K": 0.573, "200 K": 0.678, "250 K": 0.752, "300 K": 0.804, "400 K": 0.868, "500 K": 0.903, "600 K": 0.924}}, "dielectric_response": {"method": "Perturbation theory in r²SCAN+rVV10 by our DFT code, on a shifted 2×2×2 mesh, with the ions' part from the harmonic modes at Γ. One soft mode can dominate that part in a cell.", "known_error": "These weren't themselves checked against measurements. In 356 oxide cells both constants were a median 2% above those of a method in VASP, whose static constant erred by about 25% against measured oxides. That one was 1.6 to 1.8 times too high for five of nine films with much La or Zr, and only 0.4 to 0.6 of the four highest measured constants, those of Nb₂O₅, SrTa₂O₆, LaLuO₃ and a bismuth borate.", "electronic_dielectric_constant": 4.53, "static_dielectric_constant": 20.5, "mean_born_charges_e": {"Hf": 4.6, "N": -2.95, "O": -2.47, "Si": 3.24, "Y": 3.87}}, "run_times": ["r²SCAN+rVV10 relaxation, perturbation theory with a field and Allen–Feldman sums in our DFT code (98 atoms): 1,130 s on 16 vCPUs (AMD EPYC)."]}